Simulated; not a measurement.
{"formula": "Li2CrTiSe4", "space_group": "P2/m", "property": "band gap", "method": {"name": "HSE06, without phonons or spin–orbit coupling", "program": "dft", "known_error": "In our tests on 44 magnetic insulators of 3d metals, HSE06 missed the measured gap, mostly an edge of absorption, by 0.7 eV on average, and was usually too wide."}, "notes": ["The least direct gap is taken within one spin.", "HSE06's band edges were sought on its k-mesh, at points where the ground state's bands lie at or near their edges, and where its own levels pointed to a narrower gap. So a place that symmetry doesn't fix is usually taken from those bands, and is only rough.", "HSE06 can open a false gap in a magnetic chalcogenide, pnictide or intermetallic compound of V, Cr, Fe, Co or Ni that is really a metal, or make a real gap far too wide: in one of our tests three times the measured one.", "Coordinates of k are in the reciprocal axes of the conventional cell.", "The remaining notes are on the crystal's structure and ground state.", "Without a U, r²SCAN can turn an insulating sulfide or selenide with moments into a metal, as r²SCAN did GaV₄S₈ in our tests, though most such metals had no gap in HSE06 either.", "r²SCAN can give a metal moments that are too large, or that the real one lacks, and can choose the wrong order."], "caution": "The crystal's structure or ground state is in some doubt; see the notes after the results.", "structure": {"cell": {"a": 6.481, "b": 3.706, "c": 6.665, "beta": 108.8}, "sites": [["Li", "1a", 0, 0, 0], ["Li", "1e", 0.5, 0.5, 0], ["Cr", "1f", 0, 0.5, 0.5], ["Ti", "1g", 0.5, 0, 0.5], ["Se", "2m", 0.2385, 0, 0.7283], ["Se", "2n", 0.2509, 0.5, 0.2684]], "relaxed_in": "r²SCAN", "starting_structure": "a calculated one from the Alexandria database"}, "values": {"band_gap_eV": 1.08, "gap_type": "indirect, but nearly direct", "valence_top_at": "near k = (0.42, 0, −0.01)", "conduction_bottom_at": "zone-boundary point k = (0, 0.5, 0)", "least_direct_gap_eV": 1.11, "least_direct_gap_at": "zone-boundary point k = (0, 0.5, 0)"}, "ground_state": {"method": "r²SCAN", "program": "dft", "energy_above_hull_meV_per_atom": 33, "band_gap_eV": 0.0, "magnetic_order": "ferromagnetic", "kind_of_order_is_decided_in_this_method": false}, "notes_on_the_results": {"notes": ["Both edges belong to the majority spin.", "The structure was relaxed as a metal's, since r²SCAN leaves it no gap.", "The remaining notes are on the crystal's structure and ground state.", "The magnetic order is undecided, since the lowest states are too close to rank with confidence.", "The gap depends on the order: in r²SCAN and on the same k-points, another state, with opposed spins and no net moment, has a gap of 0.27 eV."]}, "run_times": {"this_property": ["HSE06 single point with band energies, 2 runs (8 atoms, 96 k-points, spin-polarised): 61 s (bands at 1 k-point) and 69 s (bands at 12 k-points) on 16 vCPUs (Intel Xeon)."]}}